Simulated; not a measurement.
{"formula": "YFe2Ge2", "space_group": "I4/mmm", "property": "electric field gradients and quadrupole couplings", "method": {"name": "r²SCAN", "program": "dft", "known_error": "In our tests on 74 crystals, none a known magnet or with a U, 83 quadrupole couplings lay typically 10% from the measured ones, but small ones can be far off, and in four salts with nearly degenerate d orbitals Fe's Mössbauer splittings were mostly 1.6 to 3 times too large."}, "notes": ["The gradients are for atoms at rest. Vzz is the tensor's principal value of largest size. A coupling is the size of eQVzz/h, for the isotope's tabulated quadrupole moment Q (Stone, IAEA, INDC(NDS)-0833, 2021).", "The gradients are those of the magnetic state, whose order, uneven filling of the orbitals or slight distortion can give a site a gradient or an asymmetry that the structure's symmetry forbids. Where it makes a site's atoms differ, the largest is given. An NQR line leaves out the hyperfine field of that order, which would split it.", "The remaining notes are on the crystal's structure and ground state.", "r²SCAN can give a metal moments that are too large, or that the real one lacks, and can choose the wrong order."], "caution": "Some of these results are doubtful; see the notes after them.", "values": {"sites": {"Y": {"Vzz_1e21_V_per_m2": -1.22, "asymmetry": 0.0}, "Fe": {"Vzz_1e21_V_per_m2": -0.3, "asymmetry": 0.0}, "Ge": {"Vzz_1e21_V_per_m2": 6.58, "asymmetry": 0.0, "Vzz_axis": "along c (towards a neighbouring Ge)", "isotope": "73Ge", "quadrupole_coupling_size_MHz": 31.2, "highest_NQR_line_MHz": 5.2}}}, "structure": {"cell": {"a": 3.919, "c": 10.878}, "sites": [["Y", "2a", 0, 0, 0], ["Fe", "4d", 0, 0.5, 0.25], ["Ge", "4e", 0, 0, 0.3857]], "relaxed_in": "r²SCAN", "starting_structure": "a calculated one from the Materials Project"}, "ground_state": {"method": "r²SCAN", "program": "dft", "energy_above_hull_meV_per_atom": 0, "magnetic_order": "ferromagnetic"}, "notes_on_the_results": {"notes": ["By Löwdin's projections, Ge's p orbital along the axis of Vzz holds 1.00 electrons, and the two across it 1.17 each on average. These counts move charge from anions to cations, so they compare only between sites with like neighbours, and to about 0.03 electron. So small an imbalance says little about the gradient.", "At Y and Fe, a coarser mesh of k-points may change the gradient by up to a quarter, or by 0.04 × 10²¹ V/m² where it is small."]}, "run_times": {"this_property": ["r²SCAN single point with electric field gradients (5 atoms, 4,500 k-points, spin-polarised): 26 s on 16 vCPUs (AMD EPYC).", "r²SCAN single point with electric field gradients (5 atoms, 2,048 k-points, spin-polarised): 42 s on 4 vCPUs (Intel Xeon).", "r²SCAN single point (5 atoms, 1,568 k-points, spin-polarised): 34 s on 4 vCPUs (AMD EPYC).", "Together these used 12 vCPU-minutes."]}}